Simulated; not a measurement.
{"formula": "NiPt", "space_group": "P2/m", "property": "magnetic ground state among collinear orders", "method": {"name": "r²SCAN", "program": "dft", "known_error": "On metals of V to Ni other than oxides and halides in our tests, it told rightly whether a magnet has a net moment or is an antiferromagnet in 82 of 96, made strong magnets' net moments 14% too large on average, and gave moments to 13 of 22 that have no magnetic order. Its competing phases and elements may have used one too. Put on one zero, their energies agreed within 0.13 meV per atom in nine of ten, but about one magnetic run in fifty ended in another state."}, "notes": ["The moments are spins alone, and a site's is that within a sphere whose radius is about 0.4 of its atom's shortest bond.", "A label such as Ni1 counts that element's sites, in the structure's order.", "The values with spin–orbit coupling rest on a further run, with no atom moved and the spins started along c. All the others leave it out.", "Moments that are too large can reverse the polarisation's sign, as they do in iron.", "In our tests r²SCAN made most magnetic metals' net moments too large, a few by over half. A weak moment can be several times too large, and even a large one may not be real."], "caution": "Some of these results are doubtful; see the notes after them.", "values": {"magnetic_order": "ferromagnetic", "kind_of_order_is_decided_in_this_method": true, "net_moment_μB_per_formula_unit": 1.18, "magnetisation_T": 0.52, "site_moments_μB": {"Ni1": 0.99, "Ni2": 1.0, "Ni3": 0.92, "Ni4": 0.96, "Pt1": 0.28, "Pt2": 0.33, "Pt3": 0.29}, "spin_polarisation_at_fermi_level_percent": -44, "with_spin_orbit": {"sizes_of_spin_moments_μB": {"Ni": 0.94, "Pt": 0.29}, "net_spin_moment_μB_per_formula_unit": 1.15}, "without_it_on_the_same_k_points": {"sizes_of_spin_moments_μB": {"Ni": 0.96, "Pt": 0.29}, "net_spin_moment_μB_per_formula_unit": 1.17}, "list_of_orders": [{"order": "parallel spins", "energy_meV_per_magnetic_atom": 0}, {"order": "spins opposed in none of the Ni3–Ni4 pairs at 2.55 Å, none of the Ni1–Ni4 pairs at 2.65 Å, none of the Ni2–Ni3 pairs at 2.72 Å and all of the Ni4–Ni4 pairs at 2.72 Å", "energy_meV_per_magnetic_atom": 31}, {"order": "spins opposed in none of the Ni3–Ni4 pairs at 2.55 Å, none of the Ni1–Ni4 pairs at 2.65 Å, all of the Ni2–Ni3 pairs at 2.72 Å and none of the Ni4–Ni4 pairs at 2.72 Å", "energy_meV_per_magnetic_atom": 39}, {"order": "spins opposed in all of the Ni3–Ni4 pairs at 2.55 Å, none of the Ni1–Ni4 pairs at 2.65 Å, all of the Ni2–Ni3 pairs at 2.72 Å and none of the Ni4–Ni4 pairs at 2.72 Å", "energy_meV_per_magnetic_atom": 82}]}, "measured": ["Measured on Ni0.5Pt0.5 (alloy, Fm-3m): saturation moment per atom 0.22 μB (average moment per atom).", "Measured on NiPt (disordered, Fm-3m): saturation moment per atom 0.25 μB (disordered, vibrating sample magnetometer)."], "structure": {"cell": {"a": 6.482, "b": 2.703, "c": 9.047, "beta": 91.53}, "sites": [["Ni", "1a", 0, 0, 0], ["Ni", "1c", 0, 0, 0.5], ["Ni", "2m", 0.3384, 0, 0.3275], ["Ni", "2n", 0.3324, 0.5, 0.088], ["Pt", "2m", 0.3351, 0, 0.8485], ["Pt", "2n", 0.0193, 0.5, 0.2522], ["Pt", "2n", 0.3309, 0.5, 0.5797]], "relaxed_in": "r²SCAN", "starting_structure": "a calculated one from the Alexandria database"}, "ground_state": {"method": "r²SCAN", "program": "dft", "energy_above_hull_meV_per_atom": 29}, "notes_on_the_results": {"notes": ["By their coarse meshes of k-points, the list's energies can be several meV off.", "The polarisation is averaged over about 0.1 eV, and is negative since it favours the minority spin.", "The crystal lies 29 meV per atom above another structure of this formula, one from the Materials Project in space group P4/mmm.", "This is the lowest state found from 34 collinear starts. The list's distances and energies, per Ni, are from rougher runs with fewer k-points, on the structure relaxed from parallel spins. With the two compared states relaxed and with the full k-points, the best other state lies 30 meV per Ni higher. The list leaves out further states, from +49 up."]}}